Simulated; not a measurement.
{"material": "amorphous SiO₂/largely crystalline HfO₂ with an oxide layer of 75% Zr and 25% Nd", "family": "dipole layers between amorphous silica and largely crystalline hafnia", "design": {"dopant": "Zr", "codopant": "Nd", "share": 25}, "added_cations_1e14_per_cm2": {"Nd": 1.81, "Zr": 5.44}, "method": "Learned potentials made this structure. NEP89 quenched the two films, and PET-MAD relaxed them, and then, with every mass set to 25 u, melted the middle of the stack at 5000 K, held it at 3200 K for 4.5 ps, cooled it to 1400 K in 9 ps and then to 100 K, and relaxed it. r²SCAN in our DFT code at 500 eV (PAW, Γ point, dipole correction) then relaxed it for up to 12 steps, towards 0.12 eV/Å. Atoms tagged 0 stayed where the potentials put them, and those tagged 2 moved as one body. The undoped stacks' and crystalline oxides' values were calculated beforehand in our DFT code, with the same PAW files. A threshold shift is the vacuum step of a blank, which is the same stack with a layer of HfO₂, less this stack's. The learned potential is poor for open 4f shells, so it melted La in place of Nd, and only the DFT relaxation tells the two apart. There Nd is trivalent, with its 4f electrons held in the core, so their levels are left out of the gap.", "check_against_measurements": "This method missed its check: for six elements, differences between mean shifts were 0.32 V off, where 0.25 was allowed and predicting no change gives 0.44. That supports a large change's direction, and not its size. The other quantities are unchecked. No measured shift was compared for Nd. No measured shift was compared for Zr.", "limits": "There is no silicon channel, gate metal or fixed charge, and the layer was put at the interface by hand. The potentials have no explicit long-range electrostatics. PET-MAD's energies favour large dipoles more than r²SCAN's do, so it probably exaggerates differences between layers. The slab's free faces can set its gap. The melt's height is fixed by an assumed volume for each oxide, which the added thickness mostly repeats.", "note": "This is one small glass. Its step scatters from glass to glass by 0.6 to 1.2 V, depending on the layer, so only the mean of many is a prediction. A state's shares are as our DFT code divides it among the atoms, and another division would give other shares.", "caution": "Some of these results are doubtful; see the notes after them.", "zero_of_the_shifts": "The blank only adds HfO₂ to HfO₂, which should shift nothing, yet its vacuum step lies 0.26 ± 0.05 V from that of the stack with no layer, for an unknown cause. So the zero of these shifts is unsure by about that much, and those from the blank were mostly more negative than the measured ones. This layer's mean shift is negative from the blank and positive from the stack with no layer, so the calculation doesn't show which way it moves a threshold.", "threshold_shift_of_all_cells_V": {"mean": -0.208, "standard_error": 0.073, "cells": 128, "mean_from_the_stack_with_no_layer": 0.056}, "r2SCAN": {"vacuum_step_hafnia_less_silica_eV": -1.771, "slab_gap_eV": 4.154, "highest_filled_state_shares": {"O": 0.95, "Si": 0.03, "Hf": 0.0, "Zr": 0.01, "Nd": 0.0}, "lowest_empty_state_shares": {"O": 0.39, "Si": 0.0, "Hf": 0.42, "Zr": 0.18, "Nd": 0.01}, "threshold_shift_V": -0.087, "largest_force_left_eV_per_angstrom": 0.106, "dopants": {"Nd": {"effective_coordination_number": 4.56, "oxygen_bond_angstrom": 2.351, "share_of_its_oxygens_on_Si": 0.11, "share_of_its_oxygens_on_Hf": 0.67}, "Zr": {"effective_coordination_number": 5.12, "oxygen_bond_angstrom": 2.073, "share_of_its_oxygens_on_Si": 0.24, "share_of_its_oxygens_on_Hf": 0.69}}, "Si_O_Si_bridges": 44, "oxygens_on_one_Si": 8, "O_O_bonds": 0}, "structure_from_the_learned_potentials": {"cell_angstrom": [10.5, 10.5, 29.0], "elements": "O O Si O Si O O O O O Si Si O O O O O O O Si O O Si O O O O O Si O O O O Si O Si O Si O O Si O O O Si O O O Si O Si Si Si Si Si O O O O O O O O O Si Si Si Si O Si O Si Hf O O O Hf Hf O O O O O O Hf Hf O O O O O O O O O O O O O O O Hf Hf O O Hf Hf O O Hf Hf O O O Hf O O Hf Hf Hf O Hf O O O O O Hf O O Hf Hf O Hf O O O O Hf Hf O O Hf Hf O O Zr O Nd O O Nd O Zr O Zr Zr O O O O O Zr O O O Zr", "tags": "00010011011110000011101100110101000001010110010010111111110011111000000011221221212122212111122122222211211112222122112211212112221121111212111211111111111111111111111", "positions_angstrom": [[3.497, 2.172, 6.118], [4.709, 10.22, 8.446], [0.591, 2.062, 8.48], [7.314, 2.455, 9.215], [2.102, 1.363, 6.129], [1.678, 7.81, 5.021], [0.752, 2.163, 10.089], [4.801, 9.787, 13.092], [9.574, 1.588, 8.137], [8.511, 0.263, 10.228], [7.146, 4.011, 9.494], [9.36, 5.201, 11.239], [6.057, 4.362, 10.617], [1.025, 2.388, 5.463], [9.637, 4.157, 6.212], [4.038, 8.484, 5.673], [7.383, 0.137, 8.088], [5.687, 0.768, 6.278], [5.143, 7.152, 10.636], [5.132, 5.557, 11.146], [9.913, 6.452, 10.391], [10.448, 8.305, 8.754], [4.499, 1.044, 9.504], [8.603, 4.381, 10.063], [1.365, 6.654, 7.401], [8.922, 6.267, 7.832], [8.076, 8.122, 9.623], [2.384, 7.709, 9.664], [2.509, 8.99, 5.779], [9.378, 1.22, 12.35], [2.26, 10.498, 5.253], [2.924, 0.918, 9.917], [4.19, 7.248, 8.049], [8.236, 1.189, 8.956], [9.948, 6.637, 5.486], [6.011, 10.142, 7.42], [7.526, 5.428, 5.792], [3.819, 6.936, 9.611], [5.747, 3.474, 6.193], [6.92, 9.158, 11.654], [4.978, 2.168, 6.733], [7.37, 4.549, 14.786], [8.247, 5.602, 12.384], [4.911, 2.234, 8.376], [9.001, 5.64, 6.34], [9.532, 9.07, 11.746], [5.216, 6.1, 6.153], [1.629, 1.094, 7.677], [7.164, 4.669, 13.163], [0.963, 3.523, 7.84], [8.244, 9.26, 10.767], [9.31, 7.215, 9.095], [6.394, 9.609, 13.097], [1.86, 1.409, 11.008], [10.267, 10.335, 12.437], [3.667, 5.412, 10.34], [5.648, 5.417, 12.758], [2.475, 2.317, 12.262], [6.573, 4.87, 8.246], [2.074, 9.091, 7.331], [6.906, 0.686, 13.362], [5.103, 1.262, 10.995], [7.49, 3.14, 12.636], [1.179, 0.118, 11.713], [8.126, 1.769, 13.212], [6.244, 4.941, 6.639], [4.938, 7.596, 6.681], [1.471, 7.997, 8.327], [6.199, 8.6, 6.953], [1.042, 6.544, 5.802], [1.518, 5.007, 5.518], [0.704, 3.779, 6.238], [9.773, 8.826, 19.839], [4.264, 2.793, 19.886], [6.284, 6.525, 22.164], [9.784, 4.002, 21.974], [6.141, 3.937, 19.906], [8.033, 5.41, 22.456], [8.029, 9.289, 23.91], [6.241, 10.352, 18.163], [6.283, 4.0, 21.972], [8.054, 4.879, 20.217], [2.783, 6.524, 22.166], [7.948, 7.768, 19.988], [4.533, 5.41, 22.456], [1.032, 0.162, 22.442], [8.036, 6.85, 23.976], [9.838, 1.961, 17.015], [9.782, 1.281, 22.156], [2.942, 0.242, 18.302], [6.204, 5.12, 18.286], [8.062, 10.322, 16.392], [1.341, 2.912, 19.011], [4.53, 9.29, 23.914], [4.533, 6.849, 23.979], [9.427, 2.09, 19.484], [6.28, 9.253, 21.96], [4.531, 4.036, 23.925], [9.783, 6.527, 22.154], [4.531, 1.594, 23.971], [9.783, 9.256, 21.959], [6.284, 7.999, 23.547], [5.592, 3.664, 15.973], [4.613, 10.438, 20.322], [2.783, 9.25, 21.96], [6.77, 8.768, 16.301], [9.87, 3.969, 19.737], [1.185, 8.048, 19.734], [4.543, 7.891, 20.082], [1.032, 5.41, 22.455], [9.783, 7.998, 23.541], [1.034, 4.036, 23.927], [1.032, 1.593, 23.973], [2.864, 5.362, 18.27], [2.783, 7.999, 23.547], [2.782, 1.277, 22.155], [0.962, 5.115, 20.344], [4.746, 1.276, 18.665], [9.783, 2.743, 23.554], [6.282, 2.742, 23.552], [1.077, 0.045, 16.667], [0.801, 1.034, 18.522], [8.031, 4.036, 23.928], [9.366, 4.706, 17.818], [2.781, 4.0, 21.971], [4.533, 5.272, 20.301], [4.527, 2.451, 17.099], [4.531, 0.161, 22.44], [1.028, 6.849, 23.976], [6.282, 1.277, 22.158], [8.05, 1.087, 18.296], [2.712, 4.122, 19.825], [8.032, 1.594, 23.975], [2.869, 9.126, 19.772], [1.087, 0.047, 20.262], [7.898, 7.127, 16.428], [9.753, 7.398, 18.346], [1.031, 9.288, 23.913], [9.021, 3.614, 16.034], [8.032, 0.164, 22.441], [6.213, 7.774, 18.138], [7.954, 10.361, 20.239], [6.315, 9.059, 19.858], [2.782, 2.743, 23.55], [2.236, 8.073, 15.459], [4.809, 8.93, 15.945], [1.382, 3.993, 13.35], [6.621, 2.135, 19.306], [4.098, 6.955, 14.461], [7.311, 2.768, 16.828], [5.06, 2.787, 14.256], [1.237, 6.852, 17.439], [10.413, 10.022, 14.008], [9.839, 0.339, 15.698], [6.87, 8.621, 14.27], [4.548, 6.534, 18.512], [2.978, 9.807, 16.071], [0.082, 4.461, 11.966], [4.751, 5.527, 16.067], [3.16, 8.057, 17.983], [9.691, 10.202, 18.372], [3.165, 0.636, 14.619], [7.97, 6.456, 18.28], [2.598, 5.383, 13.614], [8.857, 1.97, 14.66], [0.223, 4.039, 14.978], [4.352, 1.304, 13.12]]}, "structure_after_r2SCAN": {"cell_angstrom": [10.5, 10.5, 29.0], "elements": "O O Si O Si O O O O O Si Si O O O O O O O Si O O Si O O O O O Si O O O O Si O Si O Si O O Si O O O Si O O O Si O Si Si Si Si Si O O O O O O O O O Si Si Si Si O Si O Si Hf O O O Hf Hf O O O O O O Hf Hf O O O O O O O O O O O O O O O Hf Hf O O Hf Hf O O Hf Hf O O O Hf O O Hf Hf Hf O Hf O O O O O Hf O O Hf Hf O Hf O O O O Hf Hf O O Hf Hf O O Zr O Nd O O Nd O Zr O Zr Zr O O O O O Zr O O O Zr", "tags": "00010011011110000011101100110101000001010110010010111111110011111000000011221221212122212111122122222211211112222122112211212112221121111212111211111111111111111111111", "positions_angstrom": [[3.497, 2.172, 6.118], [4.709, 10.22, 8.446], [0.591, 2.062, 8.48], [7.3, 2.427, 9.295], [2.102, 1.363, 6.129], [1.678, 7.81, 5.021], [0.763, 2.177, 10.077], [4.619, 9.862, 12.88], [9.574, 1.588, 8.137], [8.692, 0.184, 10.108], [7.147, 4.005, 9.488], [9.36, 5.197, 11.184], [6.081, 4.43, 10.609], [1.025, 2.388, 5.463], [9.637, 4.157, 6.212], [4.038, 8.484, 5.673], [7.383, 0.137, 8.088], [5.687, 0.768, 6.278], [5.065, 7.208, 10.663], [5.105, 5.594, 11.1], [9.968, 6.434, 10.361], [10.448, 8.305, 8.754], [4.47, 1.048, 9.495], [8.619, 4.377, 10.002], [1.365, 6.654, 7.401], [8.922, 6.267, 7.832], [8.06, 8.05, 9.627], [2.369, 7.722, 9.671], [2.509, 8.99, 5.779], [9.159, 1.176, 12.28], [2.26, 10.498, 5.253], [2.906, 0.824, 9.95], [4.19, 7.248, 8.049], [8.236, 1.189, 8.956], [9.948, 6.637, 5.486], [6.011, 10.142, 7.42], [7.526, 5.428, 5.792], [3.792, 6.954, 9.59], [5.747, 3.474, 6.193], [6.796, 9.389, 11.402], [4.978, 2.168, 6.733], [7.343, 4.695, 14.666], [8.22, 5.645, 12.276], [4.911, 2.234, 8.376], [9.001, 5.64, 6.34], [9.402, 9.027, 11.794], [5.216, 6.1, 6.153], [1.629, 1.094, 7.677], [7.104, 4.756, 13.053], [0.963, 3.523, 7.84], [8.223, 9.254, 10.695], [9.328, 7.2, 9.088], [6.21, 9.712, 12.856], [1.824, 1.378, 10.998], [10.124, 10.345, 12.41], [3.686, 5.401, 10.24], [5.6, 5.513, 12.705], [2.452, 2.327, 12.211], [6.573, 4.87, 8.246], [2.074, 9.091, 7.331], [6.683, 0.789, 13.282], [5.071, 1.389, 10.96], [7.384, 3.214, 12.547], [1.045, 0.146, 11.706], [7.963, 1.828, 13.137], [6.244, 4.941, 6.639], [4.938, 7.596, 6.681], [1.471, 7.997, 8.327], [6.199, 8.6, 6.953], [1.042, 6.544, 5.802], [1.518, 5.007, 5.518], [0.704, 3.779, 6.238], [9.61, 9.108, 19.538], [4.097, 3.082, 19.679], [6.114, 6.795, 21.878], [9.614, 4.272, 21.688], [5.973, 4.206, 19.626], [7.864, 5.679, 22.17], [7.86, 9.559, 23.624], [6.016, 10.632, 17.94], [6.114, 4.27, 21.686], [7.894, 5.157, 19.917], [2.614, 6.794, 21.879], [7.812, 8.034, 19.725], [4.363, 5.68, 22.17], [0.862, 0.432, 22.156], [7.867, 7.12, 23.69], [9.814, 2.162, 16.777], [9.613, 1.551, 21.87], [2.804, 0.526, 18.079], [6.059, 5.314, 17.946], [7.83, 10.472, 16.183], [1.196, 3.176, 18.766], [4.361, 9.56, 23.628], [4.364, 7.119, 23.693], [9.273, 2.349, 19.21], [6.111, 9.523, 21.674], [4.362, 4.306, 23.639], [9.614, 6.797, 21.868], [4.361, 1.864, 23.684], [9.614, 9.526, 21.672], [6.114, 8.269, 23.26], [5.526, 3.988, 15.867], [4.438, 10.699, 20.074], [2.614, 9.52, 21.674], [6.641, 8.876, 15.981], [9.728, 4.214, 19.476], [1.025, 8.308, 19.429], [4.379, 8.156, 19.74], [0.862, 5.68, 22.169], [9.614, 8.267, 23.255], [0.864, 4.306, 23.641], [0.863, 1.863, 23.687], [2.674, 5.659, 17.97], [2.614, 8.269, 23.261], [2.612, 1.546, 21.868], [0.806, 5.392, 20.066], [4.575, 1.565, 18.453], [9.613, 3.013, 23.268], [6.113, 3.012, 23.266], [0.973, 0.129, 16.503], [0.682, 1.294, 18.261], [7.862, 4.306, 23.642], [9.29, 4.968, 17.569], [2.612, 4.27, 21.685], [4.384, 5.571, 19.972], [4.391, 2.842, 16.955], [4.362, 0.43, 22.154], [0.858, 7.118, 23.69], [6.113, 1.547, 21.872], [7.851, 1.352, 18.069], [2.555, 4.419, 19.538], [7.863, 1.864, 23.688], [2.715, 9.387, 19.503], [0.886, 0.288, 19.989], [7.737, 7.238, 16.141], [9.581, 7.734, 17.994], [0.862, 9.558, 23.626], [8.972, 3.791, 15.838], [7.863, 0.433, 22.155], [6.112, 8.003, 17.877], [7.802, 10.619, 19.956], [6.146, 9.311, 19.574], [2.613, 3.012, 23.264], [2.098, 8.18, 15.207], [4.674, 8.992, 15.684], [1.406, 4.059, 13.263], [6.446, 2.384, 19.126], [3.965, 7.188, 14.172], [7.247, 2.971, 16.702], [5.003, 3.027, 14.174], [1.097, 7.15, 17.186], [10.301, 10.09, 13.984], [9.68, 0.436, 15.638], [6.708, 8.659, 13.962], [4.406, 6.779, 18.13], [2.854, 9.895, 15.91], [0.04, 4.405, 11.916], [4.626, 5.874, 15.881], [2.991, 8.373, 17.678], [9.527, 10.476, 18.047], [3.186, 0.813, 14.564], [7.863, 6.694, 18.034], [2.569, 5.508, 13.39], [8.716, 2.074, 14.55], [0.199, 4.171, 14.843], [4.345, 1.472, 13.067]]}, "notes_on_the_results": {"known_limit": "Where our DFT code holds a lanthanide's 4f shell in the core, it uses pslibrary's PAW files with an added f projector. That projector was set by agreement with VASP, so a repeat in VASP isn't wholly independent. "}, "run_times": ["melt and quench of 2 cells with the learned potential PET-MAD, 64 runs (167 atoms): 2,151 to 5,577 s each on 4 vCPUs (AMD EPYC, Intel Xeon).", "r²SCAN relaxation in our DFT code, 128 runs (167 atoms): 138 to 775 s each on 16 vCPUs (AMD EPYC, Intel Xeon).", "HSE06 single point in our DFT code, 4 runs (167 atoms): 468 to 963 s each on 16 vCPUs (AMD EPYC, Intel Xeon)."]}